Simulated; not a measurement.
{"formula": "Ca2UPuN4", "space_group": "P2/m", "property": "magnetic ground state among collinear orders", "method": {"name": "r²SCAN", "program": "dft", "known_error": "On compounds of Ce, Yb and the actinides in our tests, it told rightly whether a magnet has a net moment or is an antiferromagnet in 29 of 41, and gave moments to 30 of 43 that have no magnetic order."}, "notes": ["The moments are spins alone, and a site's is that within a sphere whose radius is about 0.4 of its atom's shortest bond.", "A label such as N1 counts that element's sites, in the structure's order.", "The values with spin–orbit coupling rest on a further run, with no atom moved and the spins started along c. All the others leave it out. A small change in an actinide's spin doesn't show that the coupling matters little.", "The polarisation is averaged over about 0.1 eV.", "A partly filled 5f shell has several states in r²SCAN, and a calculation can end in one that is up to 0.1 eV per atom above the lowest, with another gap and another ranking of the magnetic orders. In our tests, r²SCAN's volumes for metals with moments on uranium, plutonium or americium ran from 6% too small to 15% too large. In our tests against measurement, r²SCAN bound U₂N₃ too strongly, by 0.12 to 0.15 eV per atom, though it had UN's formation energy right.", "The moments on uranium and plutonium are the spins alone, without the orbital moment, which opposes the spin and is usually as large or larger. The real moments on uranium and plutonium, and their order, may be quite different, and in many such metals they vanish. With five 5f electrons plutonium's real moment is about 1 μB at most, and with six it is zero, so a larger spin here doesn't mean a larger real moment.", "r²SCAN can give a metal moments that are too large, or that the real one lacks, and can choose the wrong order."], "caution": "Some of these results are doubtful; see the notes after them.", "values": {"magnetic_order": "ferromagnetic", "kind_of_order_is_decided_in_this_method": false, "net_moment_μB_per_formula_unit": 6.0, "magnetisation_T": 0.57, "site_moments_μB": {"U": 1.08, "Pu": 4.18, "N1": -0.09, "N2": -0.11}, "spin_polarisation_at_fermi_level_percent": 100, "whole_band_gap_of_the_insulating_spin_eV": 1.92, "with_spin_orbit": {"sizes_of_spin_moments_μB": {"U": 1.01, "Pu": 3.96}, "net_spin_moment_μB_per_formula_unit": 5.77}, "without_it_on_the_same_k_points": {"sizes_of_spin_moments_μB": {"U": 1.08, "Pu": 4.18}, "net_spin_moment_μB_per_formula_unit": 6.0}, "list_of_orders": [{"order": "spins opposed in 1/4 of the Pu–U pairs at 3.52 Å and none of the U–U pairs at 6.01 Å", "energy_meV_per_magnetic_atom": -19.6}, {"order": "spins opposed in half of the Pu–U pairs at 3.52 Å and none of the U–U pairs at 6.01 Å", "energy_meV_per_magnetic_atom": -5.7}, {"order": "parallel spins", "energy_meV_per_magnetic_atom": 0}, {"order": "Pu opposed to U (spins opposed in all of the Pu–U pairs at 3.52 Å and none of the U–U pairs at 6.01 Å) (0.7 μB on U)", "energy_meV_per_magnetic_atom": 8.9}]}, "structure": {"cell": {"a": 6.011, "b": 3.525, "c": 6.09, "beta": 109.23}, "sites": [["Ca", "1a", 0, 0, 0], ["Ca", "1f", 0, 0.5, 0.5], ["U", "1e", 0.5, 0.5, 0], ["Pu", "1g", 0.5, 0, 0.5], ["N", "2m", 0.2821, 0, 0.7712], ["N", "2n", 0.2825, 0.5, 0.2389]], "relaxed_in": "r²SCAN", "starting_structure": "a calculated one from the Alexandria database"}, "ground_state": {"method": "r²SCAN", "program": "dft", "energy_above_hull_meV_per_atom": 29}, "notes_on_the_results": {"notes": ["By their coarse meshes of k-points, the list's energies can be several meV off.", "The magnetic order is undecided, since the states that were compared may fill their orbitals differently. The values are for the one that ends lowest.", "This is the lowest state found from 14 collinear starts. The list's distances and energies, per U or Pu atom, are from rougher runs with fewer k-points, on the structure relaxed from parallel spins. With the two compared states relaxed and with the full k-points, the best other state lies 12.7 meV per U or Pu atom higher. The list leaves out further states, from +1.5 up.", "The rougher runs and the final ones disagree by far more than their k-points explain, so they probably reached different fillings of the orbitals. So the differences from parallel spins in the list aren't couplings of the spins, and the order is in doubt.", "It is a half-metal, with its gap in the minority spin. DFT can miss strong correlation in the 5f bands of uranium and plutonium, so the real states at the Fermi level may be quite different.", "The ground state's bands, in r²SCAN, touch or overlap only slightly, and that functional can close a real gap.", "Spin–orbit coupling takes the ground state's density of states at the Fermi level from 0.19 to 0.35 per eV per atom."]}}